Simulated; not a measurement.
{"material": "amorphous La₅₆Nb₄₄ oxide", "family": "optical oxide films and glasses", "design": {"base": "Nb", "second": "La", "second_percent": 56, "third": null, "third_percent": 0, "fourth": null, "fourth_percent": 0}, "nominal_atomic_percent": {"La": 19.05, "Nb": 14.97, "O": 65.99}, "method": "One cell of this glass, which learned potentials quenched from the melt and DFT then relaxed. One cell's values scatter about the glass's. Springs kept the hot anions from pairing. So fast a quench leaves more disorder than a real glass has, and the composition may really crystallise or unmix. VASP then calculated the cells in r²SCAN+rVV10 at one k-point, without spin. A cell counts as relaxed if no force is over 0.15 eV/Å. A learned potential proposes how the ions follow a strain or a field, and directions in which it slides are pinned. That can leave one cell's modulus a fifth too high. The moduli are Voigt's averages, an upper bound. Neighbours are counted within 1.32 times the cation's usual distance to its three nearest anions, and their means are over the cations. The mean bond length averages each kind of bond's median. The formation energy is from the elements' crystals and molecules, whose runs had their own cutoff and k-meshes, with no correction. The electrons' responses are plain r²SCAN's. The spectrum is of independent electrons on a finer mesh, with the empty bands raised by HSE06's shift. Tauc's line is fitted where α is 30,000 to 200,000 per cm, and no gap is given where it ends well below the cells' lowest transitions. The index is at 633 nm, from ε∞ in a finite field, with that spectrum's dispersion.", "check_against_measurements": {"summary": "Against measurements on dense films and bulk glasses of oxides and oxynitrides, this method's mean error, and its root-mean-square error in a change, were: density 1% low and 5% (45 cases); Young's modulus 18% low and 21% (29 cases); index 1% high and 3% (34 cases); dielectric constant κ 3% low and 37% (76 cases); Tauc gap 13% low and 23% (31 cases, and 1 with no value). Over amorphous materials of all sorts, they were 1% high and 2% for 50 bond lengths, and 1% high and 13% for 53 coordination numbers. No formation energy or thermal conductivity was compared.", "properties": {"density": {"bar": "met", "least_change_taken_as_resolved": "12%"}, "Young's modulus": {"bar": "missed, with an error in a change of 21% (23% among films), against a bar of 11% and 64% for predicting no change", "least_change_taken_as_resolved": "26%"}, "refractive index": {"bar": "missed, with an error in a change of 4.1% among films, against a bar of 3.5% and 19% for predicting no change", "least_change_taken_as_resolved": "7%"}, "dielectric constant κ": {"bar": "missed, with an error in a change of 37% (45% among films), against a bar of 15% and 90% for predicting no change", "least_change_taken_as_resolved": "57%"}, "Tauc gap": {"bar": "missed, with an error in a change of 23%, against a bar of 9% and 39% for predicting no change", "least_change_taken_as_resolved": "26%"}, "mean bond length": {"bar": "missed, with an error in a change of 2.7% among films, against a bar of 2% and 22% for predicting no change", "least_change_taken_as_resolved": "4%"}, "mean coordination number": {"bar": "missed, with an error in a change of 13% (15% among films), against a bar of 10% and 69% for predicting no change", "least_change_taken_as_resolved": "17%"}}}, "known_limit": "In the comparison with measurements, five of nine films with much La or Zr had a calculated κ of 1.6 to 1.8 times the measured one, though two of LaLuO₃ had a third too little. So a rise in κ that comes from adding either may not be real.", "atoms_in_the_cell": {"La": 19, "Nb": 15, "O": 66}, "density_g_per_cm3": 5.724, "youngs_modulus_gpa": 82.401, "mean_coordination": 6.853, "mean_bond_length_angstrom": 2.308, "formation_energy_ev_per_atom": -3.415, "bulk_modulus_gpa": 71.423, "shear_modulus_gpa": 31.506, "failures": [], "structure_from_the_learned_potential": {"cubic_cell_side_angstrom": 11.494, "positions_angstrom": {"La": [[4.586, 2.066, 8.297], [1.184, 0.803, 8.882], [10.852, 5.754, 9.24], [2.843, 7.861, 7.389], [1.554, 8.406, 0.025], [0.449, 1.428, 3.797], [10.05, 10.758, 5.96], [10.057, 0.598, 0.235], [8.054, 8.695, 0.34], [6.68, 4.984, 6.416], [4.441, 2.595, 3.831], [5.281, 10.709, 10.358], [2.224, 9.292, 3.692], [6.59, 5.642, 2.437], [0.91, 3.802, 0.939], [10.099, 5.62, 4.336], [5.984, 6.279, 10.052], [6.487, 11.145, 2.971], [1.742, 3.637, 6.388]], "Nb": [[10.359, 9.129, 2.962], [3.621, 11.464, 5.827], [2.836, 4.911, 9.379], [10.052, 2.725, 6.399], [4.649, 8.531, 1.552], [11.201, 9.187, 8.766], [8.357, 0.099, 8.693], [9.897, 5.948, 0.957], [7.529, 3.248, 9.683], [4.972, 2.906, 0.3], [8.667, 2.356, 2.955], [6.691, 8.756, 7.815], [7.805, 8.28, 4.379], [2.462, 0.821, 0.703], [3.791, 5.998, 4.629]], "O": [[4.676, 4.386, 8.954], [3.691, 2.268, 6.069], [0.399, 8.397, 2.345], [6.789, 3.038, 7.998], [6.204, 10.021, 0.849], [0.435, 10.175, 10.312], [10.894, 3.641, 7.775], [6.81, 6.904, 7.808], [8.313, 4.847, 9.269], [8.963, 1.287, 7.11], [8.099, 6.247, 0.447], [4.928, 9.188, 8.042], [0.453, 9.461, 7.076], [0.168, 1.394, 6.323], [6.82, 8.395, 2.804], [6.687, 8.737, 5.759], [10.695, 7.214, 11.388], [11.361, 10.495, 3.966], [6.513, 4.11, 11.188], [3.338, 9.631, 5.782], [8.26, 9.974, 7.532], [2.338, 2.964, 8.613], [10.411, 11.111, 8.479], [10.602, 2.157, 1.999], [8.814, 1.871, 9.862], [2.796, 4.397, 4.312], [8.472, 10.144, 3.978], [8.704, 4.268, 2.687], [4.488, 1.253, 1.231], [3.173, 0.489, 10.439], [8.853, 4.095, 5.844], [6.513, 0.173, 8.482], [3.353, 3.498, 11.171], [9.327, 7.446, 2.462], [10.336, 4.507, 11.326], [5.698, 7.135, 0.708], [2.313, 7.159, 5.03], [8.435, 10.805, 10.399], [4.41, 6.23, 6.386], [9.74, 10.048, 1.437], [9.866, 7.919, 8.784], [1.365, 5.207, 10.586], [2.483, 0.318, 4.402], [2.899, 7.894, 1.839], [3.612, 6.634, 9.621], [6.904, 2.12, 3.573], [6.83, 8.647, 9.775], [7.793, 6.356, 4.611], [5.879, 1.866, 10.4], [9.832, 8.242, 4.811], [3.128, 0.195, 7.681], [5.461, 4.619, 4.526], [1.039, 7.841, 9.175], [8.21, 1.103, 1.611], [1.851, 5.512, 7.856], [3.871, 9.169, 11.4], [4.425, 9.874, 2.894], [5.261, 0.311, 5.039], [1.812, 10.806, 1.444], [11.214, 5.368, 2.275], [2.145, 2.142, 2.128], [0.894, 1.554, 11.27], [4.704, 6.917, 3.295], [5.122, 3.857, 1.906], [11.312, 3.628, 4.977], [9.575, 1.571, 4.457]]}}, "structure_relaxed_by_dft": {"cubic_cell_side_angstrom": 11.387, "positions_angstrom": {"La": [[4.632, 2.024, 8.149], [1.136, 0.875, 8.707], [10.79, 5.676, 9.22], [2.822, 7.647, 7.366], [1.447, 8.447, 0.106], [0.485, 1.394, 3.815], [9.909, 10.657, 5.883], [10.047, 0.602, 0.191], [8.031, 8.643, 0.315], [6.609, 4.89, 6.218], [4.328, 2.528, 3.645], [5.203, 10.628, 10.251], [2.207, 9.178, 3.691], [6.493, 5.509, 2.353], [0.962, 3.831, 1.149], [10.05, 5.673, 4.356], [6.08, 6.152, 9.981], [6.429, 11.104, 2.868], [1.857, 3.79, 6.339]], "Nb": [[10.256, 9.062, 2.944], [3.683, 11.268, 5.758], [2.766, 4.772, 9.527], [10.025, 2.725, 6.396], [4.603, 8.443, 1.521], [11.135, 9.105, 8.638], [8.265, 0.097, 8.577], [9.769, 5.869, 0.995], [7.525, 3.214, 9.666], [4.875, 2.978, 0.109], [8.638, 2.384, 2.889], [6.571, 8.646, 7.712], [7.675, 8.198, 4.27], [2.433, 0.902, 0.612], [3.662, 5.864, 4.477]], "O": [[4.688, 4.07, 9.692], [3.706, 2.364, 5.961], [0.388, 8.236, 2.415], [6.674, 3.186, 7.971], [6.131, 9.914, 0.811], [0.336, 10.19, 10.191], [10.871, 3.478, 7.854], [6.588, 6.776, 7.644], [8.322, 4.825, 9.267], [8.833, 1.327, 7.04], [7.986, 6.237, 0.429], [4.828, 9.112, 7.995], [0.483, 9.384, 6.951], [0.161, 1.318, 6.297], [6.704, 8.31, 2.685], [6.555, 8.65, 5.653], [10.527, 7.181, 11.307], [11.283, 10.406, 3.937], [6.69, 3.969, 11.28], [3.42, 9.442, 5.722], [8.148, 9.845, 7.431], [2.462, 3.021, 8.523], [10.26, 10.986, 8.323], [10.549, 2.196, 2.013], [8.815, 1.847, 9.745], [2.648, 4.346, 3.979], [8.384, 10.057, 3.853], [8.701, 4.318, 2.598], [4.44, 1.282, 1.101], [3.128, 0.52, 10.235], [8.858, 4.155, 5.887], [6.411, 0.142, 8.303], [2.987, 3.279, 11.216], [9.187, 7.421, 2.463], [10.292, 4.446, 11.291], [5.522, 6.968, 0.67], [2.2, 7.012, 4.993], [8.318, 10.72, 10.287], [4.086, 5.732, 6.343], [9.762, 9.951, 1.363], [9.841, 7.785, 8.609], [1.438, 5.366, 10.713], [2.507, 0.257, 4.382], [2.848, 7.808, 1.837], [3.733, 6.382, 9.317], [6.822, 2.246, 3.412], [6.808, 8.505, 9.641], [7.689, 6.281, 4.522], [5.928, 1.803, 10.288], [9.696, 8.181, 4.814], [3.112, 0.223, 7.552], [5.338, 4.567, 4.345], [1.145, 7.882, 9.141], [8.205, 1.063, 1.605], [1.642, 5.434, 8.006], [3.797, 9.066, 11.256], [4.371, 9.816, 2.846], [5.308, 0.33, 4.982], [1.773, 10.758, 1.355], [11.134, 5.451, 2.324], [2.139, 2.069, 2.198], [0.838, 1.612, 11.113], [4.647, 6.918, 3.308], [4.868, 3.922, 1.723], [11.283, 3.628, 5.012], [9.461, 1.611, 4.436]]}}, "run_times": ["melt and quench on the learned potential PET-MAD-S 1.6 (with VASP's single points, to correct its pressure), 6 runs (100 atoms): 8,015 to 11,050 s each on 4 vCPUs (AMD EPYC, Intel Xeon).", "r²SCAN+rVV10 relaxation in VASP, 6 runs (100 atoms): 587 to 2,331 s each on 16 vCPUs (AMD EPYC, Intel Xeon).", "r²SCAN response to a field in VASP, 4 runs (100 atoms): 2,118 to 5,561 s each on 16 vCPUs (AMD EPYC, Intel Xeon).", "r²SCAN+rVV10 force constants in VASP, 4 runs (100 atoms): 965 to 1,272 s each on 16 vCPUs (AMD EPYC, Intel Xeon).", "r²SCAN+rVV10 elastic constants in VASP, 5 runs (100 atoms): 1,329 to 2,719 s each on 16 vCPUs (AMD EPYC, Intel Xeon).", "HSE06 levels in VASP, 4 runs (100 atoms): 413 to 543 s each on 16 vCPUs (AMD EPYC, Intel Xeon).", "r²SCAN optical spectrum in VASP, 4 runs (100 atoms): 1,124 to 1,812 s each on 16 vCPUs (AMD EPYC, Intel Xeon).", "r²SCAN response to a field in VASP (again, by damped steps, as the Born charges had missed their sum rule), 2 runs (100 atoms): 4,326 to 6,353 s each on 16 vCPUs (AMD EPYC, Intel Xeon).", "r²SCAN+rVV10 elastic constants in VASP, with no result: 1,533 s on 16 vCPUs (Intel Xeon)."]}